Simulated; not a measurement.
{"formula": "C5H5ON3", "space_group": "P-1", "property": "band gap", "method": {"name": "HSE06, without phonons or spin–orbit coupling, but for the values that name the coupling", "program": "dft", "known_error": ""}, "notes": ["HSE06's band edges were sought on its k-mesh, at points where the ground state's bands lie at or near their edges, and where its own levels pointed to a narrower gap. So a place that symmetry doesn't fix is usually taken from those bands, and is only rough.", "Coordinates of k are in the reciprocal axes of the conventional cell."], "structure": {"cell": {"a": 5.027, "b": 5.658, "c": 9.717, "alpha": 97.32, "beta": 99.52, "gamma": 106.59}, "sites": [["C", "2i", 0.0115, 0.389, 0.2233], ["C", "2i", 0.0761, 0.4188, 0.7147], ["C", "2i", 0.2138, 0.4411, 0.1256], ["C", "2i", 0.2624, 0.8849, 0.6659], ["C", "2i", 0.3517, 0.6928, 0.6045], ["H", "2i", 0.0003, 0.231, 0.7371], ["H", "2i", 0.2044, 0.0768, 0.0966], ["H", "2i", 0.3391, 0.0745, 0.6461], ["H", "2i", 0.4255, 0.2701, 0.0039], ["H", "2i", 0.5022, 0.7268, 0.5352], ["O", "2i", 0.3048, 0.657, 0.1016], ["N", "2i", 0.08, 0.8441, 0.7515], ["N", "2i", 0.2577, 0.4593, 0.6278], ["N", "2i", 0.2847, 0.2461, 0.0702]], "relaxed_in": "r²SCAN+rVV10", "starting_structure": "a measured one from the Crystallography Open Database"}, "values": {"band_gap_eV": 3.71, "gap_type": "indirect", "valence_top_at": "zone-boundary point k = (0, 0, 0.5)", "conduction_bottom_at": "near k = (0, 0.42, 0.25)", "least_direct_gap_eV": 3.86, "least_direct_gap_at": "Γ", "band_gap_with_spin_orbit_eV": 3.71}, "ground_state": {"method": "r²SCAN+rVV10", "program": "dft", "energy_above_hull_meV_per_atom": 203, "band_gap_eV": 2.49, "magnetic_order": "none"}, "notes_on_the_results": {"notes": ["Spin–orbit coupling doesn't change the gap in r²SCAN on this structure, and so is taken not to change HSE06's."]}, "run_times": {"this_property": ["HSE06 single point with band energies (28 atoms, 40 k-points, bands at 6 k-points): 20 s on 16 vCPUs (AMD EPYC).", "r²SCAN single point (28 atoms, 40 k-points): 13 s on 4 vCPUs (AMD EPYC).", "r²SCAN single point (28 atoms, 168 k-points): 10 s on 16 vCPUs (AMD EPYC).", "r²SCAN single point with band energies, 2 runs (28 atoms, 40 k-points): 8 s (bands at 138 k-points) and 8 s (bands at 52 k-points) on 16 vCPUs (AMD EPYC).", "r²SCAN+SOC single point with band energies (28 atoms, 40 k-points, with a search for the band edges over many further k-points): 11 s on 16 vCPUs (AMD EPYC).", "Together these used 16 vCPU-minutes.", "Of these, the runs added for a study of the band edges with spin–orbit coupling (methods run: r²SCAN, r²SCAN+SOC) used 11 vCPU-minutes.", "A calculation may also rest on runs that weren't added for it."]}}